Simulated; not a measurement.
{"material": "amorphous Zr₅₈Hf₄₂ oxide", "family": "amorphous high-κ oxides", "design": {"base": "Zr", "second": "Hf", "second_percent": 42, "third": null, "third_percent": 0, "fourth": null, "fourth_percent": 0, "nitrogen": 0}, "nominal_atomic_percent": {"Hf": 14.0, "O": 66.67, "Zr": 19.33}, "method": "One cell of this glass, which learned potentials quenched from the melt and DFT then relaxed. One cell's values scatter about the glass's. Springs kept the hot anions from pairing. So fast a quench leaves more disorder than a real glass has, and the composition may really crystallise or unmix. VASP then calculated the cells in r²SCAN+rVV10 at one k-point, without spin. A cell counts as relaxed if no force is over 0.15 eV/Å. A learned potential proposes how the ions follow a strain or a field, and directions in which it slides are pinned. That can leave one cell's modulus a fifth too high. The moduli are Voigt's averages, an upper bound. Neighbours are counted within 1.32 times the cation's usual distance to its three nearest anions, and their means are over the cations. The mean bond length averages each kind of bond's median. The formation energy is from the elements' crystals and molecules, whose runs had their own cutoff and k-meshes, with no correction. The electrons' responses are plain r²SCAN's. The spectrum is of independent electrons on a finer mesh, with the empty bands raised by HSE06's shift. Tauc's line is fitted where α is 30,000 to 200,000 per cm, and no gap is given where it ends well below the cells' lowest transitions. The index is at 633 nm, from ε∞ in a finite field, with that spectrum's dispersion.", "check_against_measurements": {"summary": "Against measurements on dense films and bulk glasses of oxides and oxynitrides, this method's mean error, and its root-mean-square error in a change, were: density 1% low and 5% (45 cases); Young's modulus 18% low and 21% (29 cases); index 1% high and 3% (34 cases); dielectric constant κ 3% low and 37% (76 cases); Tauc gap 13% low and 23% (31 cases, and 1 with no value). Over amorphous materials of all sorts, they were 1% high and 2% for 50 bond lengths, and 1% high and 13% for 53 coordination numbers. No formation energy or thermal conductivity was compared.", "properties": {"density": {"bar": "met", "least_change_taken_as_resolved": "12%"}, "Young's modulus": {"bar": "missed, with an error in a change of 21% (23% among films), against a bar of 11% and 64% for predicting no change", "least_change_taken_as_resolved": "26%"}, "refractive index": {"bar": "missed, with an error in a change of 4.1% among films, against a bar of 3.5% and 19% for predicting no change", "least_change_taken_as_resolved": "7%"}, "dielectric constant κ": {"bar": "missed, with an error in a change of 37% (45% among films), against a bar of 15% and 90% for predicting no change", "least_change_taken_as_resolved": "57%"}, "Tauc gap": {"bar": "missed, with an error in a change of 23%, against a bar of 9% and 39% for predicting no change", "least_change_taken_as_resolved": "26%"}, "mean bond length": {"bar": "missed, with an error in a change of 2.7% among films, against a bar of 2% and 22% for predicting no change", "least_change_taken_as_resolved": "4%"}, "mean coordination number": {"bar": "missed, with an error in a change of 13% (15% among films), against a bar of 10% and 69% for predicting no change", "least_change_taken_as_resolved": "17%"}}}, "known_limit": "In the comparison with measurements, five of nine films with much La or Zr had a calculated κ of 1.6 to 1.8 times the measured one, though two of LaLuO₃ had a third too little. So a rise in κ that comes from adding either may not be real.", "atoms_in_the_cell": {"Hf": 14, "O": 66, "Zr": 19}, "density_g_per_cm3": 7.392, "youngs_modulus_gpa": 131.041, "mean_coordination": 6.727, "mean_bond_length_angstrom": 2.139, "formation_energy_ev_per_atom": -3.683, "static_dielectric_constant": 23.97, "refractive_index": 2.186, "tauc_gap_ev": 5.159, "bulk_modulus_gpa": 130.898, "shear_modulus_gpa": 49.147, "electronic_dielectric_constant": 4.62, "hse06_gap_between_levels_at_gamma_ev": 5.108, "failures": [], "structure_from_the_learned_potential": {"cubic_cell_side_angstrom": 10.605, "positions_angstrom": {"Hf": [[7.589, 6.439, 9.026], [7.174, 6.886, 2.478], [7.009, 9.826, 0.99], [10.586, 2.476, 3.544], [2.586, 10.298, 6.031], [7.535, 3.333, 4.973], [4.29, 8.442, 3.259], [5.259, 2.273, 10.512], [7.198, 0.282, 4.747], [9.938, 7.312, 0.631], [9.605, 9.403, 3.275], [4.359, 1.236, 3.424], [8.795, 4.094, 0.434], [2.167, 6.946, 6.011]], "O": [[7.169, 2.818, 0.142], [4.59, 8.096, 8.181], [5.32, 5.933, 2.282], [1.522, 4.987, 5.828], [7.854, 10.463, 2.779], [3.197, 7.82, 1.59], [8.39, 7.72, 3.913], [9.535, 4.102, 4.524], [3.43, 5.577, 9.15], [0.617, 8.386, 2.207], [5.777, 7.411, 4.41], [10.279, 5.334, 10.522], [3.581, 8.663, 5.265], [9.392, 6.002, 6.448], [0.684, 7.199, 4.606], [5.889, 8.37, 1.876], [4.489, 4.064, 0.585], [6.273, 0.957, 8.748], [7.933, 6.042, 0.735], [0.627, 2.479, 5.627], [8.237, 4.591, 9.041], [4.333, 10.497, 7.23], [9.607, 2.5, 9.816], [5.905, 4.251, 5.846], [3.579, 3.488, 6.958], [6.568, 6.552, 7.295], [2.824, 9.428, 9.797], [8.836, 0.937, 7.747], [8.539, 8.44, 1.555], [0.089, 9.498, 10.567], [3.612, 1.456, 5.352], [1.09, 6.53, 7.889], [7.302, 5.192, 3.807], [3.188, 6.585, 3.922], [5.764, 3.373, 8.498], [1.872, 3.415, 10.563], [1.995, 8.689, 7.103], [9.128, 7.757, 9.302], [5.795, 5.982, 9.7], [5.412, 10.156, 4.08], [2.438, 5.471, 1.144], [8.529, 3.348, 6.815], [1.216, 7.298, 10.38], [10.084, 6.137, 2.403], [6.664, 8.833, 9.667], [6.662, 1.683, 6.189], [6.292, 2.019, 3.753], [8.908, 1.676, 4.648], [3.981, 3.78, 3.731], [8.975, 9.882, 5.115], [0.926, 10.309, 4.939], [1.411, 0.942, 0.16], [0.913, 3.72, 8.267], [2.056, 2.054, 3.31], [3.238, 10.147, 2.693], [10.468, 0.496, 2.493], [6.936, 9.489, 6.72], [3.783, 1.641, 9.133], [9.997, 9.394, 7.553], [8.369, 0.101, 10.346], [1.399, 0.712, 7.496], [4.083, 1.931, 1.589], [1.342, 4.339, 3.239], [9.679, 2.852, 1.78], [5.365, 0.188, 0.428], [4.113, 6.183, 6.222]], "Zr": [[4.926, 5.161, 7.832], [1.477, 5.292, 9.597], [1.566, 6.503, 2.702], [10.016, 0.973, 0.541], [1.815, 2.013, 9.084], [10.34, 4.296, 6.728], [4.746, 9.844, 9.143], [8.165, 9.734, 8.428], [2.732, 3.489, 1.807], [4.352, 6.066, 0.489], [9.488, 6.175, 4.475], [5.445, 8.168, 6.424], [0.824, 8.492, 8.706], [7.806, 2.494, 8.569], [5.118, 5.424, 4.374], [10.2, 0.553, 6.224], [2.494, 3.363, 5.121], [4.915, 1.903, 7.173], [1.994, 9.536, 1.021]]}}, "structure_relaxed_by_dft": {"cubic_cell_side_angstrom": 10.591, "positions_angstrom": {"Hf": [[7.582, 6.44, 9.016], [7.173, 6.876, 2.481], [7.01, 9.802, 0.986], [10.572, 2.476, 3.534], [2.577, 10.279, 6.022], [7.527, 3.327, 4.966], [4.282, 8.43, 3.249], [5.252, 2.271, 10.492], [7.183, 0.28, 4.721], [9.919, 7.313, 0.625], [9.615, 9.389, 3.291], [4.338, 1.235, 3.414], [8.788, 4.101, 0.435], [2.165, 6.934, 6.0]], "O": [[7.163, 2.831, 0.137], [4.591, 8.078, 8.179], [5.324, 5.911, 2.281], [1.508, 4.986, 5.811], [7.846, 10.453, 2.769], [3.203, 7.805, 1.581], [8.377, 7.723, 3.919], [9.527, 4.103, 4.53], [3.431, 5.556, 9.142], [0.609, 8.373, 2.201], [5.77, 7.398, 4.394], [10.259, 5.344, 10.491], [3.567, 8.644, 5.253], [9.376, 6.01, 6.458], [0.681, 7.197, 4.597], [5.881, 8.351, 1.873], [4.48, 4.053, 0.58], [6.262, 0.947, 8.733], [7.922, 6.048, 0.719], [0.622, 2.479, 5.623], [8.24, 4.589, 9.02], [4.326, 10.472, 7.214], [9.613, 2.498, 9.804], [5.898, 4.241, 5.842], [3.57, 3.48, 6.946], [6.561, 6.544, 7.284], [2.815, 9.431, 9.768], [8.821, 0.936, 7.735], [8.527, 8.428, 1.565], [0.08, 9.494, 10.555], [3.597, 1.442, 5.345], [1.093, 6.52, 7.885], [7.302, 5.187, 3.809], [3.182, 6.568, 3.917], [5.759, 3.358, 8.486], [1.859, 3.412, 10.547], [1.987, 8.67, 7.083], [9.129, 7.756, 9.283], [5.794, 5.947, 9.683], [5.393, 10.137, 4.072], [2.438, 5.463, 1.142], [8.51, 3.342, 6.803], [1.228, 7.305, 10.387], [10.051, 6.123, 2.396], [6.675, 8.788, 9.672], [6.655, 1.672, 6.173], [6.285, 2.022, 3.743], [8.898, 1.679, 4.633], [3.974, 3.767, 3.73], [8.952, 9.88, 5.114], [0.912, 10.287, 4.922], [1.414, 0.942, 0.178], [0.925, 3.717, 8.254], [2.06, 2.047, 3.309], [3.226, 10.132, 2.689], [10.454, 0.501, 2.505], [6.928, 9.463, 6.719], [3.781, 1.636, 9.119], [9.99, 9.4, 7.543], [8.348, 0.121, 10.328], [1.406, 0.711, 7.475], [4.079, 1.926, 1.582], [1.329, 4.332, 3.23], [9.668, 2.858, 1.776], [5.367, 0.185, 0.425], [4.11, 6.181, 6.214]], "Zr": [[4.931, 5.152, 7.823], [1.482, 5.292, 9.595], [1.551, 6.481, 2.699], [10.002, 0.972, 0.549], [1.804, 2.005, 9.072], [10.319, 4.296, 6.734], [4.738, 9.832, 9.134], [8.148, 9.716, 8.414], [2.728, 3.479, 1.794], [4.354, 6.062, 0.489], [9.462, 6.17, 4.485], [5.432, 8.155, 6.41], [0.816, 8.479, 8.689], [7.797, 2.491, 8.565], [5.108, 5.409, 4.36], [10.179, 0.564, 6.215], [2.485, 3.356, 5.128], [4.912, 1.894, 7.152], [1.988, 9.512, 1.014]]}}, "run_times": ["melt and quench on the learned potential PET-MAD-S 1.6 (with VASP's single points, to correct its pressure), 6 runs (99 to 102 atoms): 5,641 to 10,044 s each on 4 vCPUs (AMD EPYC, Intel Xeon).", "r²SCAN+rVV10 relaxation in VASP, 6 runs (99 to 102 atoms): 300 to 795 s each on 16 vCPUs (AMD EPYC, Intel Xeon).", "r²SCAN response to a field in VASP, 4 runs (99 to 102 atoms): 1,273 to 2,309 s each on 16 vCPUs (AMD EPYC).", "r²SCAN+rVV10 force constants in VASP, 4 runs (99 to 102 atoms): 419 to 910 s each on 16 vCPUs (AMD EPYC, Intel Xeon).", "r²SCAN+rVV10 elastic constants in VASP, 6 runs (99 to 102 atoms): 791 to 1,302 s each on 16 vCPUs (AMD EPYC, Intel Xeon).", "HSE06 levels in VASP, 4 runs (99 to 102 atoms): 243 to 324 s each on 16 vCPUs (AMD EPYC).", "r²SCAN optical spectrum in VASP, 4 runs (99 to 102 atoms): 589 to 1,066 s each on 16 vCPUs (AMD EPYC, Intel Xeon)."]}